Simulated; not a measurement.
{"formula": "Sc4MgPtCu2", "space_group": "R-3m", "property": "orbital make-up of the electronic states", "method": {"name": "r²SCAN, with Löwdin's projections of the states", "program": "our DFT code", "known_error": "In our tests on 61 crystals, our DFT code and VASP agreed within 0.05 eV on a centre and 1 point on a share nine times in ten, but another choice of orbitals often changes a share by 10 to 60% of itself, and typically moves a centre by 0.1 eV, or by 0.3 for an early metal's d and 0.7 for a metal's p."}, "notes": ["Our DFT code projects the states on free atoms' orbitals, made orthogonal by Löwdin's method, and our own script averages over energy, so counts and shares are approximate.", "A shell's centre is the mean energy of the middle 80% of its filled states, over all its element's atoms, and its marks are the means around their 10% and 90% points. Its count includes its share of the bonds, so a formally empty shell has one too.", "Energies are from the Fermi level, and states are counted down to −12 eV, or −17 for Sc 3d. A shell may have gaps between its marks, so its centre is a mean and needn't be a level. Weight in a distant band can pull a mark far out, and the centre too.", "Densities of states are of both spins, and are converged to about 5%, except beside narrow peaks and in dips. Those at the Fermi level are averaged over about 0.1 eV, so beside a steep edge they take in its tail.", "The rest of the states lies in shells that aren't named, such as most elements' outer s, or in no orbital, as between the atoms. Most metals' empty p shells aren't projected on, so their neighbours' counts and shares take in part of that weight.", "The d shell of Sc is wide enough to take in part of the neighbours' states, so its weight in the filled states and at the Fermi level can be too high.", "These states are calculated without spin–orbit coupling, which would split Pt 5d."], "structure": {"cell": {"a": 4.694, "c": 23.297}, "sites": [["Sc", "6c", 0, 0, 0.1309], ["Sc", "6c", 0, 0, 0.3835], ["Mg", "3a", 0, 0, 0], ["Pt", "3b", 0, 0, 0.5], ["Cu", "6c", 0, 0, 0.2621]], "relaxed_in": "r²SCAN", "starting_structure": "a calculated one from the Alexandria database"}, "values": {"filled_shells": {"Sc 3d": {"electrons_per_atom": 2.0, "centre_eV": -1.86, "lower_mark_eV": -4.3, "upper_mark_eV": -0.2}, "Pt 5d": {"electrons_per_atom": 9.0, "centre_eV": -4.05, "lower_mark_eV": -4.6, "upper_mark_eV": -3.0}, "Cu 3d": {"electrons_per_atom": 9.7, "centre_eV": -3.12, "lower_mark_eV": -3.6, "upper_mark_eV": -2.7}}, "states_at_the_fermi_level_per_eV_per_atom": 0.67, "mean_states_per_eV_per_atom_in_ranges_from_the_fermi_level": {"−1.5 to 0 eV": 0.59, "−0.3 to 0 eV": 0.67, "0 to 0.3 eV": 0.76, "0 to 1.5 eV": 0.9}, "shares_at_the_fermi_level_percent": {"Sc 3d": 64, "Cu 3d": 4, "Pt 5d": 2, "the rest": 30}, "states_at_the_fermi_level_per_eV_per_atom_of_its_element": {"Sc 3d": 0.86, "Pt 5d": 0.11, "Cu 3d": 0.098}}, "ground_state": {"method": "r²SCAN", "program": "our DFT code", "energy_above_hull_meV_per_atom": 54, "magnetic_order": "none"}, "notes_on_the_results": {"notes": ["Within 1.5 eV of the Fermi level the density of states, per eV and atom and averaged over about 0.1 eV, is highest (1.53) at the upper end of that range. Within 1.5 eV of the Fermi level it is lowest (0.29) at −1.35 eV."]}, "run_times": {"this_property": ["Our DFT code, r²SCAN single point with density of states (8 atoms, 9×9×9 k-mesh, 16×16×16 k-mesh for the density of states): 20 s on 16 vCPUs (AMD EPYC)."]}}